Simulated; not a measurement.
{"formula": "Fe3Ni", "space_group": "R-3m", "property": "surface energy and work function", "of": {"face": "(0 2 -2 1)", "termination": "Fe3Ni, with Fe3Ni at 2.01 Å beneath it as cut"}, "method": {"name": "r²SCAN on a slab", "program": "dft", "known_error": "In our r²SCAN tests on four faces of Fe and Ni, work functions were 0.25 to 1.0 eV too low, and Fe's mean surface energy matched measurement; other magnets' are untested."}, "notes": ["The slab was started in the crystal's magnetic order, and no other was tried at the face.", "The surface stress is rough: in our test on one face of a metal, it went from 0.8 to 1.9 N/m with the mesh and the thickness.", "The moments are sizes, for each element's outermost atoms, however deep those lie. Each is within a sphere whose radius is about 0.4 of its atom's shortest bond, so a change in that bond at the face changes the value by that alone.", "The cut breaks 39.4 Fe–Fe (2.46 to 2.84 Å), 26.2 Fe–Ni (2.46 to 2.84 Å) and 4.4 Ni–Ni (2.47 Å) bonds per nm², for the two new faces together.", "The slab is bare and stoichiometric. A learned potential (PET-OMat) chose its cut and starting positions, from which r²SCAN relaxed it. A reconstruction may have been missed, and no other thickness was tried.", "The remaining notes are on the crystal's structure and ground state.", "r²SCAN puts the magnetic metals Cr, Fe and Co too low in energy beside many of their compounds, so one that has been made can seem unstable, most of all where that element is among its competing phases.", "r²SCAN can give a metal moments that are too large, or that the real one lacks, and can choose the wrong order."], "values": {"surface_energy_J_per_m2": 2.38, "work_function_eV": 4.85, "tensile_surface_stress_averaged_over_directions_N_per_m": 2.3, "outer_atoms_move_out_from_slab_middle_A": {"Fe": 0.01, "Ni": -0.1}, "moment_within_spheres_of_topmost_atoms_μB": {"Fe": 3.04, "Ni": 0.9}, "their_moment_within_spheres_in_the_crystal_μB": {"Fe": 2.86, "Ni": 0.93}}, "structure": {"cell": {"a": 8.039, "c": 2.468}, "sites": [["Fe", "9d", 0.5, 0, 0.5], ["Ni", "3b", 0, 0, 0.5]], "relaxed_in": "r²SCAN", "starting_structure": "a calculated one from the Alexandria database", "slab": {"atoms": 24, "thickness_A": 12.1, "surface_cell": {"a": 4.92, "b": 4.92, "gamma": 109.4}}}, "ground_state": {"method": "r²SCAN", "program": "dft", "energy_above_hull_meV_per_atom": 20, "magnetic_order": "ferromagnetic"}, "run_times": {"this_property": ["The learned potential PET-OMat, first guess at the structure, which DFT may not use (4 atoms): 8 s on 4 vCPUs (Intel Xeon).", "The learned potential PET-OMat, screening and relaxations of candidate slabs, 3 runs (at most 96 atoms): from 18 s (1 face) to 80 s (12 faces) on 16 vCPUs (Intel Xeon), summing to 2.0 min.", "r²SCAN relaxation in a fixed cell, 4 runs (spin-polarised, cell with vacuum): from 45 s (12 atoms, 120 k-points, 5 steps) to 2.2 min (40 atoms, 40 k-points, 5 steps) on 16 vCPUs (AMD EPYC), summing to 5.0 min.", "r²SCAN single point, 5 runs (spin-polarised): from 38 s (8 atoms, 2,156 k-points) to 2.4 min (40 atoms, 77 k-points, cell with vacuum) on 16 vCPUs (AMD EPYC), summing to 6.3 min.", "r²SCAN single point, 3 runs (4 atoms, spin-polarised): from 69 s (3,993 k-points) to 2.1 min (4,488 k-points) on 4 vCPUs (AMD EPYC), summing to 4.5 min.", "Together these used 3.9 vCPU-hours.", "These runs were for 4 cuts of its faces together."]}}